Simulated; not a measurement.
{"film": "amorphous In–Zn oxide (In:Zn = 1:1)", "defect": "one H in an oxygen vacancy", "method": "Plane-wave PAW DFT in VASP 6.6.1, with the potentials In_d, Ga_d_GW, Zn, O and H, at 450 eV, in a periodic amorphous cell of about 72 metal atoms, made self-consistent at the one k-point (¼, ¼, ¼). Each run begins with a rough one in PBEsol, which in a charged cell gives a BRMIX warning, as it starts from neutral atoms. Every run is a single point at a structure that r²SCAN relaxed in our DFT code, in a cell that a learned potential had quenched. A defect's structure is a minimum from a search about one site. It needn't be the lowest there, nor its charge the stable one. The cell has one defect for about 100 O, and a uniform background cancels any charge. Its O are matched to the perfect film's by the least movement, which also names any vacant site, and a distance from the defect is from the nearest of that site and its H. r²SCAN and LAK are meta-GGAs, and HSE06 is a screened hybrid. A shift is a core electron's binding energy, as XPS sees it, less its element's mean in the perfect cell. An initial-state shift has no hole, and is that of the depth of r²SCAN's 1s level, for the metals too. A shift with the hole comes from the cost in total energy of taking an electron from one atom's O 1s, In 3d, Ga 2p or Zn 2p shell and out of the cell, while the valence electrons relax, without spin, and the atoms and the other core electrons are held. That cost less the 1s level's depth is set against its mean over eight O, or two atoms of that metal, drawn at random from the perfect cell, and the difference is added to the initial-state shift. A defect's cell is aligned with the perfect one on the levels of the half of the atoms that lie furthest from the defect. The atoms described are any hydroxyl's O, the nearest metal to any H on metal and, where electrons are trapped, the nearby metal or pair of metals whose spheres gain most s electrons in r²SCAN. Beside an H, those must also match the metals that hold the electrons in our DFT code. If that leaves no O or no metal, the most changed one is added, which is that within 4 Å whose 1s level the defect moves most, up or down. In, Ga and Zn count as bonded to O within 2.65, 2.35 and 2.5 Å, and to H within 2.45, 2.2 and 2.25, and H to O within 1.3.", "film's_making": "The film is modelled by 7 cubic, periodic and stoichiometric cells of 162 atoms, with no surface and no hydrogen of their own. A learned potential cooled each from a melt, at 10 K/ps from 1,900 to 700 K, at no pressure. 5 more of this film's cells were dropped for beginning to crystallise. r²SCAN relaxed the cells to zero pressure, though a cube keeps a shear stress of about 1 GPa, and aged them: it put a vacancy (neutral, and +2) or a proton at each O, or a hydride beside each metal atom, relaxed, undid that and relaxed again, and kept any form that was over 0.04 eV lower with no O–O or metal–metal bond. A wider search can still find lower ones. A sputtered or ALD film isn't made so, and its structure may differ.", "known_errors": "An initial-state shift can have the wrong sign beside a defect: in our first 450 or so defects, r²SCAN's hole added 0.4 to 1.0 eV at a hydroxyl, and took 0.3 to 1.0 eV from a metal with trapped electrons, 0.2 ± 0.1 from a hydride's metal and 0.1 ± 0.2 from an O beside a vacancy. Beside a charged defect that was alone, with no free carriers, the shifts would be roughly 0.2 eV higher for each positive charge and lower for each negative one, which can be 100% of them, and that isn't added. The few drawn atoms leave the zero of the shifts with a hole unsure by about 0.04 eV, or 8% of a shift of 0.5 eV. In five defects' cells, a cutoff of 600 eV or four k-points moved r²SCAN's shifts by at most 0.01 eV, or 2% of their mean size. Between gases, such shifts were within about 5% of those of PySCF with all electrons, though each metal had only two or three gases. No larger cell was tried, and no second code has repeated a film.", "lab_check": "Against hydroxyls' measured O 1s shifts in eight crystalline hydroxides and oxyhydroxides, r²SCAN's were 14% (0.16 eV) off on average, mostly too small, which passes our bar of 25%. LAK's and HSE06's were 12% off. In amorphous InGaZnO₄, ZnGa₂O₄ and ZnAl₂O₄, seven separations of O 1s from a metal's line, less the same in that metal's own oxide, were 92% (0.23 eV) off in r²SCAN, which misses that bar, though the sources themselves scatter by 0.1 to 0.3 eV. The shifts of metal–metal bonds in GaSe and InSe had the right sign and were 33% too small, but are too few for a test. No shift at a vacancy or a hydride was checked.", "series": "XPS shifts: single H atoms in oxygen vacancies in amorphous In–Zn oxide (In:Zn = 1:1)", "cell": {"name": "cell 3, site 123", "atoms_with_no_defect": "In36 Zn36 O90", "side_Å": 12.68, "film's_density_g/cm³": 6.32}, "charge": "+1", "hydrogen_is": "H on metal", "metals_about_the_vacant_site_in_the_perfect_film": "InZn3", "atoms_within_4_Å_of_the_defect_or_described_below,_by_their_numbers_in_this_cell,_xyz_in_Å": "the vacant site: -0.25 0.06 -0.04; H 161: 0.00 0.00 0.00; Zn 62: 1.09 1.29 -0.47; Zn 40: 0.77 -0.51 1.57; Zn 49: -0.39 -2.09 -0.40; In 19: -1.55 1.71 1.21; O 120: 0.48 2.49 1.03; O 118: -0.80 0.32 2.68; O 76: 2.41 -1.29 0.53; O 112: 0.92 -1.81 -1.99; O 82: 0.21 -2.36 1.66; Zn 38: -3.16 -0.31 -0.79; O 132: -3.08 0.34 1.01; O 83: -2.34 -2.08 -0.66; O 100: 2.70 0.65 -1.38; O 103: 0.73 2.42 -2.04; O 98: -1.87 2.93 -0.50; O 125: -2.62 0.69 -2.37; In 27: -1.25 2.25 -2.54; O 114: 2.08 0.04 2.90; In 18: 2.96 -1.51 -1.43; In 28: -2.74 -0.58 2.88; O 136: -0.26 0.46 -3.94; O 91: 0.28 -3.97 -0.40", "atoms": [{"line": "O 1s of atom 82", "is": "the most changed O within 4 Å", "neighbours_(and_how_many_O_each_metal_has)": "Zn at 1.94 Å (4 O), In at 2.05 Å (5 O), Zn at 2.16 Å (4 O), In at 2.23 Å (6 O)", "from_the_defect_Å": 2.89, "in_the_perfect_film": "Zn at 1.93 Å (5 O), In at 1.99 Å (5 O), In at 2.11 Å (6 O)", "moved_from_there_Å": 0.28, "initial-state_shift_in_r²SCAN_eV": -0.16, "of_which_the_change_from_the_perfect_film_eV": 0.62, "shift_with_the_hole_eV": {"r²SCAN": -0.2, "LAK": -0.22, "HSE06": -0.2}}, {"line": "Zn 2p of atom 62", "is": "the nearest metal to an H on metal", "neighbours": "O at 1.96, 1.97 and 2.01 Å; H at 1.75 Å; nearest metal Zn at 2.74 Å", "from_the_defect_Å": 1.75, "in_the_perfect_film": "O at 1.98, 1.98, 2.00 and 2.04 Å; nearest metal Zn at 2.85 Å", "moved_from_there_Å": 0.14, "initial-state_shift_in_r²SCAN_eV": 0.87, "of_which_the_change_from_the_perfect_film_eV": 0.84, "shift_with_the_hole_eV": {"r²SCAN": 0.46, "LAK": 0.43, "HSE06": 0.47}}], "other_atoms_within_4_Å": {"columns": "the atom (and its neighbours), its distance from the defect in Å, its initial-state shift in r²SCAN, and the change in that from the perfect film, in eV", "rows": ["Zn 40 (4 O and 1 H, was 5 O) 1.82 0.23 0.88", "Zn 49 (4 O and 1 H, was 4 O) 2.17 0.46 0.64", "In 19 (5 O, was 6 O) 2.44 -0.12 0.20", "O 120 (In2Zn2) 2.74 0.26 0.35", "O 118 (In2Zn2) 2.78 0.15 0.20", "O 76 (In3Zn) 2.79 -0.46 0.16", "O 112 (InZn3) 2.85 0.13 0.19", "Zn 38 (4 O) 3.03 -0.24 -0.15", "O 132 (In2Zn, was In2Zn2) 3.03 -0.26 -0.36", "O 83 (InZn3, was In2Zn2) 3.06 0.27 0.31", "O 100 (InZn3) 3.10 -0.04 0.12", "O 103 (InZn3) 3.25 -0.02 0.13", "O 98 (In3Zn) 3.32 0.27 0.10", "O 125 (In2Zn2) 3.38 -0.16 0.27", "In 27 (6 O) 3.47 -0.07 0.13", "O 114 (InZn3) 3.57 -0.45 0.19", "In 18 (5 O) 3.62 -0.06 0.28", "In 28 (5 O) 3.89 -0.07 -0.10", "O 136 (In3Zn) 3.92 -0.51 -0.06", "O 91 (InZn4) 4.00 -0.45 -0.08"]}, "initial-state_shifts_in_r²SCAN_of_the_cell's_89_O": {"mean_change_from_the_perfect_film_of_the_14_within_4_Å_eV": 0.15, "greatest_eV": {"here": 0.79, "at_the_same_sites_in_the_perfect_film": 0.83}, "number_over_+0.8_eV": {"here": 0, "at_the_same_sites_in_the_perfect_film": 1}}, "rough_addition_to_the_shifts_beside_the_defect_if_it_were_alone,_with_no_background_or_free_carriers,_as_a_point_charge_in_the_film's_calculated_static_permittivity_eV": 0.18, "mean_seconds_for_one_hole_on_16_vCPUs,_with_the_last_two_starting_from_r²SCAN's_orbitals": {"the start in PBEsol": 234, "r²SCAN": 514, "LAK": 636, "HSE06": 2420}, "run_times": ["r²SCAN ground state, with core levels and field gradients, in VASP, 2 runs (162 atoms): 647 to 786 s each on 16 vCPUs (AMD EPYC, Intel Xeon).", "single points with a core hole in r²SCAN, then LAK, then HSE06, in VASP, 2 runs (162 atoms): 3,458 to 4,154 s each on 16 vCPUs (AMD EPYC).", "LAK ground state, with core levels and field gradients, in VASP (162 atoms): 780 s on 16 vCPUs (AMD EPYC).", "HSE06 ground state, with core levels and field gradients, in VASP (162 atoms): 2,808 s on 16 vCPUs (AMD EPYC)."]}